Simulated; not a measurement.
{"formula": "Na2USnSe4", "space_group": "P2/m", "property": "relaxed structure and formation energy", "method": {"name": "r²SCAN+rVV10", "program": "dft", "known_error": "On compounds of Pa to Cm in our tests, with or without rVV10, it missed over 50 measured formation enthalpies by 0.07 to 0.08 eV per atom and 147 volumes by 2.2% on average. Its competing phases and elements may have used any of our builds. Put on one zero, their energies agreed within 0.13 meV per atom in nine of ten, but about one magnetic run in fifty ended in another state."}, "notes": ["A learned potential took the relaxation's first steps, and DFT finished it. No distortion of lower symmetry was looked for, except any that an order of spins or orbitals brings, so the crystal may be unstable against one.", "The values with spin–orbit coupling rest on a further run, with no atom moved and the spins started along c. All the others leave it out. With Pa to Cm we haven't tested the coupling's effect on the formation energy against measurement, and it can differ much between functionals and between programs.", "In our tests the cohesive energies of Th to Cm missed by up to 1 eV per atom.", "A label such as Na1 counts that element's sites, in the structure's order.", "The formation energy is relative to bcc Na, α-U, grey Sn and trigonal Se.", "Our list of phases has no other structure of this formula, so none was compared.", "A partly filled 5f shell has several states in r²SCAN, and a calculation can end in one that is up to 0.1 eV per atom above the lowest, with another gap and another ranking of the magnetic orders.", "The moments on uranium are the spins alone, without the orbital moment, which opposes the spin and is usually as large or larger. The real moments on uranium, and their order, may be quite different, or they may vanish.", "Uranium has no stable isotope, so this crystal is radioactive.", "Its gap is called direct or indirect in the zone of the magnetic cell, which is twice as large as the crystal's primitive cell and folds its bands. r²SCAN puts the filled 5f levels of uranium too high and the empty ones too low, so the real gap may be much wider than r²SCAN's.", "With spin–orbit coupling a gap in r²SCAN+rVV10 is usually too narrow, so it needn't be nearer the real one than the gap without.", "r²SCAN+rVV10 can choose the wrong magnetic order, or give one to a crystal that really has none."], "values": {"formation_energy_eV_per_atom": -1.244, "energy_above_hull_meV_per_atom": 25, "cohesive_energy_eV_per_atom": 4.06, "band_gap_eV": 0.65, "gap_is_direct": false, "least_direct_gap_eV": 0.75, "density_g_per_cm3": 5.68, "volume_Å3_per_atom": 26.27, "magnetic_order": "antiferromagnetic", "kind_of_order_is_decided_in_this_method": true, "net_moment_μB_per_formula_unit": 0.0, "formation_energy_with_spin_orbit_eV_per_atom": -1.241, "band_gap_with_spin_orbit_eV": 0.53, "dimensions_of_bonding": 3, "is_polar": false, "nearest_neighbours_Å": {"U–Se": 2.79, "Sn–Se": 2.96, "Na–Se": 2.98}, "neighbours": {"Na1": "6 Se (2 at 2.98 and 4 at 2.99 Å) [NaSe₆ octahedron, angles 87 to 93°]", "Na2": "6 Se (4 at 3.07 and 2 at 3.14 Å) [NaSe₆ octahedron, angles 87 to 93°]", "U": "6 Se (2 at 2.79 and 4 at 2.89 Å) [USe₆ octahedron, angles 86 to 94°]", "Sn": "6 Se (2 at 2.96 and 4 at 2.98 Å) [SnSe₆ octahedron, angles 83 to 97°]", "Se1": "2 U at 2.89 Å, 1 Sn at 2.96 Å and 3 Na (1 at 2.98 and 2 at 3.07 Å)", "Se2": "1 U at 2.79 Å, 2 Sn at 2.98 Å and 3 Na (2 at 2.99 and 1 at 3.14 Å)"}, "lowest_mixture_of_other_formulas": [{"formula": "Na2USe3", "space_group": "C2/m", "share_of_atoms": 0.75, "formation_energy_eV_per_atom": -1.532, "structure_is_by_analogy": true}, {"formula": "SnSe", "space_group": "Pnma", "share_of_atoms": 0.25, "formation_energy_eV_per_atom": -0.478, "structure_is_from": "the Materials Project"}], "energy_above_that_mixture_meV_per_atom": 25}, "structure": {"cell": {"a": 7.139, "b": 4.213, "c": 7.404, "beta": 109.33}, "sites": [["Na", "1a", 0, 0, 0], ["Na", "1f", 0, 0.5, 0.5], ["U", "1e", 0.5, 0.5, 0], ["Sn", "1g", 0.5, 0, 0.5], ["Se", "2m", 0.2659, 0, 0.7639], ["Se", "2n", 0.2662, 0.5, 0.2371]], "relaxed_in": "r²SCAN+rVV10", "before_relaxation": {"source": "a calculated one from the Alexandria database", "space_group": "P2/m", "cell": {"a": 7.278, "b": 4.22, "c": 7.482, "beta": 109.06}, "sites": [["Na", "1a", 0, 0, 0], ["Na", "1f", 0, 0.5, 0.5], ["U", "1e", 0.5, 0.5, 0], ["Sn", "1g", 0.5, 0, 0.5], ["Se", "2m", 0.2715, 0, 0.7679], ["Se", "2n", 0.2695, 0.5, 0.2367]]}}, "notes_on_the_results": {"notes": ["The hull is built from a list of measured and predicted phases of these elements, in the same method. Most of those were relaxed by a learned potential and then loosely by DFT, which in a few left the potential's cell as it was. Where a further search of such a phase's structure and magnetic order ended lower and lowers the hull, that result counts.", "Through its 6 Se, Na1 shares edges with 6 Na, 4 U and 2 Sn, and corners with 6 Sn. Through its 6 Se, Na2 shares edges with 6 Na, 2 U and 4 Sn, and corners with 6 U. Through its 6 Se, U shares edges with 6 Na, 2 U and 4 Sn, and corners with 6 Na. Through its 6 Se, Sn shares edges with 6 Na, 4 U and 2 Sn, and corners with 6 Na.", "Spin–orbit coupling changes the gap by at most a third, and on average narrows the direct gaps by under a third of the least one, so the bands are taken not to be inverted by it."]}, "run_times": {"relaxation_and_ground_state": ["The learned potential PET-OMat, first guess at the structure, which DFT may not use (8 atoms): 13 s on 4 vCPUs (AMD EPYC).", "r²SCAN+rVV10 single point, 9 runs (8 atoms): from 17 s (54 k-points, light settings) to 29 s (72 k-points, spin-polarised, light settings) on 4 vCPUs (Intel Xeon), summing to 3.5 min.", "r²SCAN+rVV10 single point, 10 runs (spin-polarised): from 6 s (16 atoms, 36 k-points, light settings) to 31 s (8 atoms, 256 k-points) on 16 vCPUs, summing to 2.7 min.", "r²SCAN+rVV10 relaxation, 3 runs (spin-polarised): from 71 s (8 atoms, 100 k-points, 6 steps) to 4.0 min (16 atoms, 48 k-points, 2 steps) on 16 vCPUs, summing to 6.5 min.", "r²SCAN+rVV10 single point, 2 runs (16 atoms, 100 k-points, spin-polarised): 98 s to 3.7 min each on 16 vCPUs.", "r²SCAN+rVV10 single point with band energies, 3 runs (16 atoms, spin-polarised): from 10 s (30 k-points, bands at 12 k-points) to 87 s (100 k-points, bands at 118 k-points) on 16 vCPUs, summing to 2.6 min.", "r²SCAN+rVV10+SOC single point with band energies, 2 runs (16 atoms, 30 k-points): 48 s (bands at 12 k-points) and 62 s (with a search for the band edges over many further k-points) on 16 vCPUs (Intel Xeon).", "Together these used 5.3 vCPU-hours."]}}